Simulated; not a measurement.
{"step": "Hf(HN(CH3)2)(N(CH3)2)(NH2)* → Hf(N(CH3)2)(NH2)* + HN(CH3)2*", "face": "HfN(100)", "about": "Part of a network of reactions for the thermal atomic layer deposition of HfN on itself. The slab was cut from the crystal at rev-vdW-DF2's lattice (a = 4.529 Å), and is 6.9 Å thick, with its lowest 50% of atoms held and Hf and N outermost. In rev-vdW-DF2 it had the lowest surface energy of 6 endings with the film's own formula, of 6 low-index faces that aren't polar, each in its smallest cell. In rev-vdW-DF2's tests of this slab with Cl, CO and an adatom, a finer k-mesh than the energies' moved an energy of adsorption by up to 0.02 eV (1.1%), a wider cell (where the site was the same) by 0.01 eV (0.6%), and more held layers by 0.07 eV (3.0%), where the percentages are of those energies' mean size. Its low work function can bring the program's warning of density in the vacuum, but 7.5 Å more vacuum moved the energies of NH₃, NH₂ and Br by at most 0.001 eV (0.1% of their binding). Vibrations are taken on a rigid slab, so by the reduced mass the stretch of a bond to one of its N, other than H's, can be a quarter or more too low.", "method": "Plane-wave PAW DFT in our DFT code. rev-vdW-DF2 made the structures and vibrations, from starts that learned potentials proposed, and r²SCAN+rVV10, optB88-vdW and RPBE are single points on those structures. optB88-vdW is close kin to rev-vdW-DF2, so their agreement shows little, and RPBE has no dispersion, so it binds large fragments too weakly. A star marks what is adsorbed. Each fragment is alone in its cell on a clean face, where a film that grows is crowded and rough. Energies are electronic, with no zero-point energy unless they say so. The slab is Hf40N40, with its lowest 40 atoms held, in a cell of 1.03 nm² by 27.5 Å, with a dipole correction. Its k-mesh is 2×2 shifted for structures and 3×3 for energies, which are extrapolated from a Gaussian smearing of 0.2 eV. Each energy had a search for lower electronic states. rev-vdW-DF2's also tested for a magnet, and the other methods have spin only where it found one. Wavenumbers are with the slab held still, so by the reduced mass the stretch of a bond to one of its atoms is too low, by up to about half where that atom is much the lighter. Reactants and products are each at their lowest found, and apart, from runs that aren't among those timed here. Atoms count as bonded within 1.22 times the sum of their covalent radii plus 0.1 Å, and hollows of different stacking aren't told apart.", "search": "The learned potential PET-MAD began 18 scans and 40 guesses with the bonds half made, and refined the lowest, which it also tried at 24 other places. Another learned potential climbed from 32 copies of the lowest tops. DFT tried 3 of the lowest paths, and a lower one may exist. Moves between sites and conformers are taken to be faster than the step. One calculator jumped between all these structures, which is the likely cause of any warning on its trajectory's energy.", "known_errors": ["Against 15 barriers of small molecules on Ru, Rh, Ir and NiAl, derived from measurements (three are those of functionals that match molecular beams, one of them RPBE), the mean absolute error was 0.41 eV (46% of the mean size) in rev-vdW-DF2, 0.50 (55%) in r²SCAN+rVV10, 0.35 (39%) in optB88-vdW and 0.16 (18%) in RPBE. On average rev-vdW-DF2 put the 7 from the gas 0.56 eV (77%) too low, the 5 splittings on the surface 0.29 eV (31%) too low and the 3 recombinations 0.28 eV (22%) too high. In rev-vdW-DF2, 29 differences between them of over 0.2 eV (0.87 on average) were 58% off, and 86% had the right sign. So rev-vdW-DF2 missed our pass mark (0.2 eV and 25%, with differences under 50% off and 85% right in sign). RPBE met it. Trends between faces are barely tested. No measured case had a halogen, a precursor or a large ligand, or was on Mo or a silicide.", "In all 26 whole reactions that were checked against tabulated enthalpies (of metal halides, carbonyls and RuO₄), all four methods put the way from the gaseous precursor to the film too far uphill, by a mean 1.6 to 1.9 eV a molecule (47% to 57% of the mean size). Their spread doesn't show this error, and how it's shared among the steps is unknown.", "A random 162 steps were searched again on PET-MAD alone, about three times as hard and from another seed. In rev-vdW-DF2 its top was over 0.1 eV lower (about 14% of a typical barrier) in 24, and that much higher in 11. Only 10 of the lower ones were converged saddles that lead to the products, and those were at most 0.5 eV lower.", "As a test of the program alone, VASP made r²SCAN+rVV10 single points on the same structures for 1099 steps of smaller fragments without spin. Its barriers differed from our DFT code's by a mean 0.004 eV (0.6% of their mean size), and by at most 0.03."], "outcome": "The top is a saddle that was converged on DFT's forces, with a negative curvature along its mode. DFT relaxations from its two sides gave the structures before and after it. Those could stop at 0.05 eV/Å, so either may be a shelf and no true minimum.", "top_above_the_reactants_eV": {"rev-vdW-DF2": 0.62, "r²SCAN+rVV10": 0.7, "optB88-vdW": 0.61, "RPBE": 0.55, "range": "0.15 eV, 24% of their mean size (0.09 eV without RPBE)"}, "reaction_energy_eV": {"rev-vdW-DF2": -0.14, "r²SCAN+rVV10": -0.12, "optB88-vdW": -0.15, "RPBE": 0.1, "range": "0.25 eV, 196% of their mean size (0.03 eV without RPBE)", "signs": "differ, but only by RPBE's"}, "rates": {"about": "By transition-state theory, at kT/h over the highest in free energy of the top and the two sides, with no tunnelling, diffusion or count of equivalent paths. Where two fragments meet, a constant is per site, and is to be multiplied by both coverages. The adsorbate's atoms vibrate harmonically on a rigid slab, with imaginary modes and those under 50 cm⁻¹ raised to that, which understates the entropy of what is loosely bound.", "°C": [200, 300, 400], "forward": {"rev-vdW-DF2_zero_point_change_to_the_top_eV": -0.06, "rev-vdW-DF2_prefactor_over_the_top_at_300_°C_per_s": "1.0e+13", "log10_rate_constant_per_s": {"rev-vdW-DF2": [6.9, 8.0, 8.8], "r²SCAN+rVV10": [6.1, 7.3, 8.2], "optB88-vdW": [7.1, 8.2, 8.9], "RPBE": [7.8, 8.7, 9.4], "range": [1.7, 1.4, 1.2], "range_without_RPBE": [1.0, 0.9, 0.7]}}, "backward": {"rev-vdW-DF2_zero_point_change_to_the_top_eV": -0.06, "rev-vdW-DF2_prefactor_over_the_top_at_300_°C_per_s": "1.7e+13", "log10_rate_constant_per_s": {"rev-vdW-DF2": [5.7, 7.1, 8.0], "r²SCAN+rVV10": [5.0, 6.5, 7.5], "optB88-vdW": [5.8, 7.1, 8.0], "RPBE": [9.1, 9.8, 10.4], "range": [4.1, 3.3, 2.9], "range_without_RPBE": [0.8, 0.6, 0.5]}}}, "in_rev-vdW-DF2": {"apart": {"Hf(HN(CH3)2)(N(CH3)2)(NH2)*": "Hf to 4 Hf and 1 N; N to 1 Hf (×2)", "Hf(N(CH3)2)(NH2)*": "Hf to 4 Hf and 1 N; N to 1 Hf (×2)", "HN(CH3)2*": "N to 1 Hf"}, "along_the_path": {"before": {"eV_against_the_top_on_the_structures_mesh": -0.62, "parting_Hf1–N6_Å": 2.42, "bonded": "Hf to 4 Hf and 1 N; N to 1 Hf (×2)"}, "top": {"eV_against_the_top_on_the_structures_mesh": 0.0, "parting_Hf1–N6_Å": 3.36, "bonded": "Hf to 4 Hf and 1 N; N to 1 Hf (×2)"}, "after": {"eV_against_the_top_on_the_structures_mesh": -0.1, "parting_Hf1–N6_Å": 3.97, "bonded": "Hf to 4 Hf and 1 N; N to 1 Hf (×2)"}}, "at_the_top": {"bonds_to_the_slab_Å": {"Hf1–N(s)": [2.06], "Hf1–Hf(s)": [3.07, 3.09, 3.12, 3.15], "N16–Hf(s)": [2.39], "N21–Hf(s)": [2.33]}, "own_bonds_Å": {"C2–N6": 1.46, "N6–C8": 1.46, "Hf1–N16": 2.23, "C12–N16": 1.47, "N16–C17": 1.47, "Hf1–N21": 2.18}, "bader_charge_e": -0.3, "bader_charges_e": {"Hf1": 1.25, "C2": 0.33, "N6": -1.0, "C8": 0.34, "C12": 0.3, "N16": -1.23, "C17": 0.3, "N21": -1.35}, "work_function_eV": {"clean": 2.87, "with_it": 2.61}, "d_band_centre_of_the_bonded_atoms_when_clean_eV": 1.44, "largest_move_of_a_slab_atom_Å": 0.14, "wavenumbers_cm-1": "45i 46 60 64 73 86 87 94 128 136 151 163 164 222 225 242 264 272 284 306 366 387 438 462 477 583 618 810 893 930 999 1025 1059 1062 1098 1112 1135 1142 1199 1216 1362 1375 1386 1403 1411 1418 1423 1427 1435 1437 1447 1454 1458 1470 2776 2783 2789 2837 2869 2876 2941 2956 2981 2987 2991 3007 3027 3320 3399", "structure_Å": "Hf1 0.00 0.00 2.03; C2 0.31 -3.95 3.53; H3 -0.22 -4.85 3.13; H4 1.09 -3.68 2.81; H5 0.80 -4.25 4.47; N6 -0.58 -2.82 3.76; H7 -0.90 -2.47 2.83; C8 -1.73 -3.17 4.57; H9 -1.41 -3.40 5.60; H10 -2.29 -4.05 4.19; H11 -2.43 -2.32 4.62; C12 -1.97 2.35 2.95; H13 -1.94 2.30 4.06; H14 -1.10 2.93 2.60; H15 -2.90 2.90 2.68; N16 -1.96 1.01 2.36; C17 -3.08 0.24 2.92; H18 -3.03 0.21 4.03; H19 -4.06 0.71 2.66; H20 -3.07 -0.79 2.54; N21 1.99 -0.84 2.30; H22 2.72 -0.19 2.64; H23 2.11 -1.71 2.83; Hf(s) 1.10 2.10 -0.04; Hf(s) 2.13 -1.02 -0.01; Hf(s) -2.02 1.06 -0.03; Hf(s) -0.99 -2.05 -0.06; N(s) 0.05 0.03 -0.03"}}, "run_times": ["a search for a fragment's poses with the learned potential PET-MAD (103 atoms): 551 s on 16 vCPUs (Intel Xeon).", "a search for a step's saddles with the learned potential PET-MAD (103 atoms): 1,307 s on 16 vCPUs (AMD EPYC).", "rev-vdW-DF2 search for a saddle and its ends in our DFT code, with the learned potential PET-MAD choosing the steps, 2 runs (103 atoms): 866 to 2,001 s each on 16 vCPUs (AMD EPYC, Intel Xeon).", "rev-vdW-DF2 relaxation of a slab in our DFT code (80 atoms): 41 s on 16 vCPUs (AMD EPYC).", "rev-vdW-DF2 single point on a slab in our DFT code, with a search for lower electronic states, 3 runs (80 to 103 atoms): 36 to 578 s each on 16 vCPUs (AMD EPYC, Intel Xeon).", "r²SCAN+rVV10 single point on a slab in our DFT code, with a search for lower electronic states, 2 runs (80 to 103 atoms): 229 to 328 s each on 16 vCPUs (AMD EPYC, Intel Xeon).", "optB88-vdW single point on a slab in our DFT code, with a search for lower electronic states, 2 runs (80 to 103 atoms): 99 to 172 s each on 16 vCPUs (Intel Xeon).", "RPBE single point on a slab in our DFT code, with a search for lower electronic states, 2 runs (80 to 103 atoms): 105 to 116 s each on 16 vCPUs (AMD EPYC, Intel Xeon).", "searches for saddles and their ends with a learned potential, and not DFT (103 atoms): 57 s on one shared H100.", "rev-vdW-DF2 force constants of an adsorbate by finite differences in our DFT code, 4 runs (103 atoms): 658 to 3,932 s each on 16 vCPUs (AMD EPYC, Intel Xeon)."]}